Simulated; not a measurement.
{"material": "amorphous SiO₂/largely crystalline HfO₂ with an oxide layer of 75% Dy and 25% Nb", "family": "dipole layers between amorphous silica and largely crystalline hafnia", "design": {"dopant": "Dy", "codopant": "Nb", "share": 25}, "added_cations_1e14_per_cm2": {"Dy": 5.44, "Nb": 1.81}, "method": "Learned potentials made this structure. NEP89 quenched the two films, and PET-MAD relaxed them, and then, with every mass set to 25 u, melted the middle of the stack at 5000 K, held it at 3200 K for 4.5 ps, cooled it to 1400 K in 9 ps and then to 100 K, and relaxed it. r²SCAN in our DFT code at 500 eV (PAW, Γ point, dipole correction) then relaxed it for up to 12 steps, towards 0.12 eV/Å. Atoms tagged 0 stayed where the potentials put them, and those tagged 2 moved as one body. The undoped stacks' and crystalline oxides' values were calculated beforehand in our DFT code, with the same PAW files. A threshold shift is the vacuum step of a blank, which is the same stack with a layer of HfO₂, less this stack's. The learned potential is poor for open 4f shells, so it melted Y in place of Dy, and only the DFT relaxation tells the two apart. There Dy is trivalent, with its 4f electrons held in the core, so their levels are left out of the gap.", "check_against_measurements": "This method missed its check: for six elements, differences between mean shifts were 0.32 V off, where 0.25 was allowed and predicting no change gives 0.44. That supports a large change's direction, and not its size. The other quantities are unchecked. Measured with Dy alone, in other stacks: about −0.25 V from a 1 nm cap, of which an unknown share reached the interface (Van Elshocht et al., Journal of Vacuum Science and Technology B 27, 209, 2009). No measured shift was compared for Nb.", "limits": "There is no silicon channel, gate metal or fixed charge, and the layer was put at the interface by hand. The potentials have no explicit long-range electrostatics. PET-MAD's energies favour large dipoles more than r²SCAN's do, so it probably exaggerates differences between layers. The slab's free faces can set its gap. The melt's height is fixed by an assumed volume for each oxide, which the added thickness mostly repeats.", "note": "This is one small glass. Its step scatters from glass to glass by 0.6 to 1.2 V, depending on the layer, so only the mean of many is a prediction. A state's shares are as our DFT code divides it among the atoms, and another division would give other shares.", "caution": "Some of these results are doubtful; see the notes after them.", "zero_of_the_shifts": "The blank only adds HfO₂ to HfO₂, which should shift nothing, yet its vacuum step lies 0.26 ± 0.05 V from that of the stack with no layer, for an unknown cause. So the zero of these shifts is unsure by about that much, and those from the blank were mostly more negative than the measured ones.", "threshold_shift_of_all_cells_V": {"mean": -0.32, "standard_error": 0.066, "cells": 128, "mean_from_the_stack_with_no_layer": -0.056}, "r2SCAN": {"vacuum_step_hafnia_less_silica_eV": -2.413, "slab_gap_eV": 3.079, "highest_filled_state_shares": {"Si": 0.04, "O": 0.95, "Hf": 0.0, "Nb": 0.0, "Dy": 0.01}, "lowest_empty_state_shares": {"Si": 0.02, "O": 0.33, "Hf": 0.06, "Nb": 0.58, "Dy": 0.01}, "threshold_shift_V": 0.581, "largest_force_left_eV_per_angstrom": 0.119, "dopants": {"Dy": {"effective_coordination_number": 5.29, "oxygen_bond_angstrom": 2.249, "share_of_its_oxygens_on_Si": 0.48, "share_of_its_oxygens_on_Hf": 0.55}, "Nb": {"effective_coordination_number": 4.93, "oxygen_bond_angstrom": 1.94, "share_of_its_oxygens_on_Si": 0.64, "share_of_its_oxygens_on_Hf": 0.18}}, "Si_O_Si_bridges": 40, "oxygens_on_one_Si": 16, "O_O_bonds": 0}, "structure_from_the_learned_potentials": {"cell_angstrom": [10.5, 10.5, 29.0], "elements": "Si O O O O Si O Si O O O O O O O O Si O O O O Si Si O Si Si Si Si O O O O O O O O O Si O O O Si Si O O O Si O Si Si Si Si O O Si O O O O O O O Si Si O O Si Si O Si O O Hf O O O Hf O O Hf O Hf Hf Hf O O O Hf Hf Hf O O O O O O O O O O O Hf O Hf Hf O O O Hf Hf O Hf O Hf O O O O O Hf Hf O O O O O Hf O O O O Hf Hf O Hf O O O O O O O Hf Hf Nb O Dy O O O O O O O Nb O O Dy Dy O O Dy O Dy O Dy", "tags": "1111100110011010000000000111011101111111110010011001101101101011000000012121111111212112121212121221222211211111112122222122211122122111222212221111111111111111111111", "positions_angstrom": [[2.657, 8.121, 13.012], [5.497, 2.891, 9.715], [6.898, 9.825, 12.457], [2.105, 7.494, 11.627], [4.254, 0.383, 10.132], [8.188, 0.898, 6.659], [1.486, 5.811, 5.01], [1.703, 1.637, 11.12], [1.574, 5.098, 12.254], [5.612, 6.841, 7.006], [10.018, 4.666, 8.269], [8.208, 3.285, 9.812], [10.441, 0.787, 14.406], [2.063, 1.444, 7.63], [8.756, 8.976, 10.185], [3.98, 1.221, 5.681], [5.26, 0.381, 6.252], [0.76, 6.857, 7.325], [5.217, 0.581, 7.853], [10.128, 4.132, 5.763], [8.543, 2.496, 6.986], [6.962, 6.324, 7.805], [1.515, 7.2, 5.919], [6.756, 0.891, 5.847], [4.861, 9.972, 8.961], [2.399, 5.937, 11.137], [9.343, 2.184, 10.306], [7.087, 0.917, 12.398], [9.312, 0.175, 5.685], [0.294, 2.534, 11.08], [9.53, 4.584, 12.653], [4.006, 5.656, 11.394], [3.102, 7.544, 6.133], [2.625, 7.133, 14.347], [3.133, 2.437, 11.022], [1.627, 9.201, 13.778], [6.244, 9.374, 9.546], [0.581, 10.377, 13.229], [1.632, 0.45, 9.982], [10.034, 1.451, 9.001], [6.541, 5.322, 9.031], [4.656, 1.864, 10.69], [1.259, 4.335, 5.723], [4.125, 8.691, 8.268], [1.731, 5.709, 9.62], [7.865, 5.227, 6.94], [2.407, 1.551, 6.0], [0.066, 6.729, 13.954], [0.343, 5.213, 13.314], [0.943, 5.465, 8.146], [9.067, 4.085, 7.018], [7.756, 9.156, 8.985], [5.689, 1.627, 11.931], [0.387, 9.993, 7.549], [8.212, 8.212, 15.849], [7.429, 1.508, 13.902], [1.448, 0.438, 5.304], [8.447, 1.455, 11.53], [6.498, 4.562, 11.456], [7.754, 7.709, 8.238], [1.649, 0.872, 12.521], [8.077, 10.421, 8.004], [6.706, 3.995, 9.973], [5.456, 5.525, 12.28], [0.643, 8.482, 5.366], [5.111, 9.277, 5.928], [0.287, 9.986, 5.926], [4.492, 8.036, 6.811], [2.027, 2.975, 5.266], [0.948, 0.635, 8.55], [1.867, 4.512, 7.226], [6.211, 6.991, 12.424], [8.454, 9.762, 22.452], [9.818, 2.513, 16.281], [4.574, 9.756, 23.938], [6.02, 2.81, 19.825], [10.13, 1.041, 19.843], [7.787, 9.688, 16.554], [8.842, 8.109, 18.469], [2.297, 6.095, 18.486], [7.771, 6.81, 16.558], [4.794, 8.026, 19.866], [0.62, 1.001, 23.548], [2.354, 9.823, 18.404], [7.339, 1.014, 22.168], [8.733, 6.205, 20.3], [1.562, 9.277, 16.578], [5.871, 1.008, 23.562], [7.452, 6.415, 18.64], [3.212, 6.246, 22.457], [3.477, 9.764, 20.258], [1.765, 9.748, 23.976], [5.998, 9.795, 20.182], [4.574, 6.25, 23.939], [3.454, 6.211, 20.285], [1.766, 6.246, 23.976], [5.186, 9.919, 14.95], [7.019, 6.262, 23.99], [1.769, 2.747, 23.975], [0.788, 9.552, 19.705], [4.624, 4.506, 21.974], [0.622, 7.999, 23.553], [4.62, 1.004, 21.976], [0.621, 4.499, 23.552], [10.079, 4.413, 16.379], [3.626, 0.89, 18.224], [4.577, 2.758, 23.931], [5.986, 6.316, 20.149], [7.374, 2.853, 18.324], [10.08, 7.988, 19.97], [0.98, 0.949, 18.154], [4.902, 1.012, 19.829], [3.584, 4.58, 18.248], [10.093, 4.42, 19.828], [9.867, 1.013, 21.965], [3.569, 2.738, 20.31], [9.871, 8.007, 21.969], [4.624, 7.998, 21.98], [9.824, 9.762, 23.923], [5.871, 4.508, 23.564], [8.457, 6.262, 22.457], [3.258, 7.928, 18.363], [7.342, 8.01, 22.172], [7.02, 2.76, 23.984], [7.017, 9.76, 23.981], [8.77, 9.817, 20.364], [4.912, 4.577, 19.825], [6.307, 0.894, 18.184], [2.093, 0.999, 22.16], [9.825, 6.257, 23.93], [8.735, 2.788, 20.211], [8.455, 2.763, 22.453], [3.21, 9.75, 22.459], [8.813, 0.959, 18.312], [7.457, 9.752, 18.735], [6.23, 8.084, 18.395], [9.869, 4.51, 21.968], [2.098, 7.997, 22.167], [7.342, 4.515, 22.173], [2.094, 4.498, 22.162], [0.916, 4.392, 18.136], [9.827, 2.758, 23.925], [5.873, 8.006, 23.566], [3.21, 2.75, 22.454], [1.112, 7.722, 15.364], [5.347, 4.81, 13.72], [6.412, 5.07, 15.538], [9.981, 9.576, 12.463], [4.104, 8.702, 12.779], [8.823, 4.552, 18.193], [0.745, 2.73, 20.105], [1.182, 6.46, 16.714], [9.814, 8.52, 15.74], [8.494, 4.546, 15.221], [5.634, 8.404, 13.942], [5.35, 7.142, 15.169], [7.665, 8.241, 14.34], [2.294, 2.71, 18.547], [8.401, 8.241, 12.117], [0.75, 6.349, 19.758], [0.651, 4.253, 14.639], [9.276, 2.814, 13.875], [6.64, 2.906, 16.473], [6.409, 0.858, 15.791], [6.302, 4.782, 18.185], [10.147, 0.281, 16.484]]}, "structure_after_r2SCAN": {"cell_angstrom": [10.5, 10.5, 29.0], "elements": "Si O O O O Si O Si O O O O O O O O Si O O O O Si Si O Si Si Si Si O O O O O O O O O Si O O O Si Si O O O Si O Si Si Si Si O O Si O O O O O O O Si Si O O Si Si O Si O O Hf O O O Hf O O Hf O Hf Hf Hf O O O Hf Hf Hf O O O O O O O O O O O Hf O Hf Hf O O O Hf Hf O Hf O Hf O O O O O Hf Hf O O O O O Hf O O O O Hf Hf O Hf O O O O O O O Hf Hf Nb O Dy O O O O O O O Nb O O Dy Dy O O Dy O Dy O Dy", "tags": "1111100110011010000000000111011101111111110010011001101101101011000000012121111111212112121212121221222211211111112122222122211122122111222212221111111111111111111111", "positions_angstrom": [[2.623, 8.159, 12.939], [5.49, 2.898, 9.682], [6.911, 9.84, 12.391], [2.049, 7.516, 11.572], [4.252, 0.386, 10.129], [8.188, 0.898, 6.659], [1.486, 5.811, 5.01], [1.704, 1.665, 11.095], [1.575, 5.121, 12.238], [5.612, 6.841, 7.006], [10.018, 4.666, 8.269], [8.196, 3.3, 9.796], [10.455, 0.868, 14.377], [2.063, 1.444, 7.63], [8.77, 8.994, 10.163], [3.98, 1.221, 5.681], [5.26, 0.381, 6.252], [0.76, 6.857, 7.325], [5.217, 0.581, 7.853], [10.128, 4.132, 5.763], [8.543, 2.496, 6.986], [6.962, 6.324, 7.805], [1.515, 7.2, 5.919], [6.756, 0.891, 5.847], [4.861, 9.972, 8.961], [2.38, 5.958, 11.105], [9.34, 2.206, 10.282], [7.081, 0.934, 12.353], [9.312, 0.175, 5.685], [0.287, 2.548, 11.071], [9.509, 4.613, 12.57], [3.985, 5.698, 11.348], [3.102, 7.544, 6.133], [2.592, 7.169, 14.268], [3.132, 2.463, 10.988], [1.6, 9.238, 13.723], [6.248, 9.377, 9.542], [0.576, 10.447, 13.2], [1.624, 0.454, 9.987], [10.039, 1.467, 8.988], [6.535, 5.334, 9.032], [4.648, 1.877, 10.657], [1.259, 4.335, 5.723], [4.125, 8.691, 8.268], [1.718, 5.702, 9.609], [7.865, 5.227, 6.94], [2.407, 1.551, 6.0], [0.03, 6.751, 13.896], [0.311, 5.238, 13.249], [0.943, 5.465, 8.146], [9.067, 4.085, 7.018], [7.756, 9.158, 8.972], [5.683, 1.646, 11.9], [0.387, 9.993, 7.549], [8.178, 8.258, 15.771], [7.417, 1.515, 13.865], [1.448, 0.438, 5.304], [8.44, 1.49, 11.512], [6.464, 4.563, 11.44], [7.754, 7.709, 8.238], [1.673, 0.911, 12.504], [8.077, 10.421, 8.004], [6.693, 4.001, 9.956], [5.427, 5.563, 12.224], [0.643, 8.482, 5.366], [5.111, 9.277, 5.928], [0.287, 9.986, 5.926], [4.492, 8.036, 6.811], [2.027, 2.975, 5.266], [0.948, 0.635, 8.55], [1.867, 4.512, 7.226], [6.188, 7.023, 12.354], [8.434, 9.834, 22.368], [9.735, 2.558, 16.233], [4.553, 9.827, 23.855], [5.979, 2.877, 19.742], [10.088, 1.113, 19.755], [7.753, 9.729, 16.48], [8.794, 8.171, 18.395], [2.25, 6.163, 18.41], [7.732, 6.859, 16.485], [4.749, 8.094, 19.778], [0.599, 1.072, 23.465], [2.306, 9.89, 18.321], [7.319, 1.085, 22.085], [8.696, 6.274, 20.221], [1.507, 9.345, 16.511], [5.85, 1.08, 23.479], [7.407, 6.479, 18.566], [3.191, 6.318, 22.374], [3.438, 9.839, 20.181], [1.744, 9.82, 23.893], [5.96, 9.862, 20.108], [4.553, 6.321, 23.856], [3.42, 6.28, 20.212], [1.745, 6.317, 23.893], [5.161, 9.996, 14.811], [6.998, 6.333, 23.907], [1.748, 2.818, 23.892], [0.751, 9.604, 19.621], [4.603, 4.577, 21.891], [0.601, 8.07, 23.47], [4.599, 1.075, 21.893], [0.6, 4.57, 23.469], [10.005, 4.449, 16.299], [3.582, 0.953, 18.142], [4.556, 2.829, 23.848], [5.951, 6.388, 20.069], [7.317, 2.923, 18.23], [10.042, 8.053, 19.885], [0.932, 1.014, 18.091], [4.861, 1.079, 19.741], [3.53, 4.647, 18.186], [10.052, 4.489, 19.738], [9.846, 1.084, 21.882], [3.53, 2.802, 20.229], [9.85, 8.078, 21.886], [4.603, 8.069, 21.896], [9.803, 9.833, 23.84], [5.85, 4.58, 23.481], [8.436, 6.333, 22.374], [3.211, 7.994, 18.295], [7.321, 8.081, 22.088], [6.999, 2.831, 23.901], [6.996, 9.831, 23.898], [8.737, 9.881, 20.286], [4.872, 4.646, 19.741], [6.265, 0.958, 18.109], [2.072, 1.07, 22.077], [9.804, 6.328, 23.847], [8.7, 2.855, 20.123], [8.434, 2.834, 22.37], [3.189, 9.821, 22.376], [8.767, 1.003, 18.236], [7.414, 9.814, 18.666], [6.182, 8.152, 18.314], [9.848, 4.582, 21.885], [2.077, 8.068, 22.084], [7.321, 4.586, 22.09], [2.073, 4.569, 22.079], [0.855, 4.46, 18.051], [9.807, 2.83, 23.842], [5.852, 8.077, 23.483], [3.189, 2.821, 22.371], [1.082, 7.771, 15.279], [5.278, 4.873, 13.672], [6.363, 5.125, 15.467], [9.952, 9.661, 12.455], [4.061, 8.743, 12.684], [8.762, 4.623, 18.117], [0.71, 2.804, 20.026], [1.173, 6.532, 16.647], [9.782, 8.552, 15.674], [8.433, 4.574, 15.12], [5.612, 8.465, 13.83], [5.316, 7.222, 15.07], [7.635, 8.279, 14.269], [2.251, 2.776, 18.466], [8.428, 8.261, 12.083], [0.714, 6.414, 19.686], [0.589, 4.277, 14.576], [9.236, 2.847, 13.803], [6.563, 2.967, 16.397], [6.378, 0.891, 15.721], [6.249, 4.843, 18.112], [10.096, 0.317, 16.428]]}, "notes_on_the_results": {"known_limit": "Where our DFT code holds a lanthanide's 4f shell in the core, it uses pslibrary's PAW files with an added f projector. That projector was set by agreement with VASP, so a repeat in VASP isn't wholly independent. "}, "run_times": ["melt and quench of 2 cells with the learned potential PET-MAD, 64 runs (166 atoms): 2,020 to 5,031 s each on 4 vCPUs (AMD EPYC, Intel Xeon).", "r²SCAN relaxation in our DFT code, 128 runs (166 atoms): 117 to 952 s each on 16 vCPUs (AMD EPYC, Intel Xeon).", "HSE06 single point in our DFT code, 4 runs (166 atoms): 514 to 1,185 s each on 16 vCPUs (AMD EPYC, Intel Xeon)."]}